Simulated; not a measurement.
{"formula": "AgCuIn2Sn2S8", "space_group": "Imm2", "property": "relaxed structure and formation energy", "method": {"name": "r²SCAN", "program": "dft", "known_error": "On compounds other than oxides and halides in our tests, it missed measured formation enthalpies by 0.06 eV per atom and volumes by 1.6% on average. Its competing phases and elements may have used any of our builds. Put on one zero, their energies agreed within 0.13 meV per atom in nine of ten, but about one magnetic run in fifty ended in another state."}, "notes": ["A learned potential took the relaxation's first steps, and DFT finished it. No distortion of lower symmetry was looked for, except any that an order of spins or orbitals brings, so the crystal may be unstable against one.", "The values with spin–orbit coupling rest on a further run, with no atom moved. All the others leave it out.", "The hull is built from a list of measured and predicted phases of these elements, in the same method. Most of those were relaxed by a learned potential and then loosely by DFT, which in a few left the potential's cell as it was.", "In our tests the cohesive energies of 22 transition metals missed by 0.4 eV per atom on average, and a compound carries its elements' errors in proportion.", "A label such as S1 counts that element's sites, in the structure's order.", "Our list of phases has no other structure of this formula, so none was compared.", "The relaxed crystal is itself among the listed phases, one from the Materials Project.", "r²SCAN puts Cu's and Ag's filled d levels too high, so such a compound's gap is typically 0.6 to 1.1 eV too narrow, and can close."], "structure": {"cell": {"a": 7.56, "b": 7.547, "c": 10.67}, "sites": [["Ag", "2a", 0, 0, 0], ["Cu", "2b", 0, 0.5, 0.2332], ["In", "4d", 0, 0.2488, 0.6172], ["Sn", "4c", 0.25, 0, 0.3679], ["S", "4c", 0.2437, 0, 0.6101], ["S", "4c", 0.267, 0, 0.1305], ["S", "4d", 0, 0.2427, 0.3669], ["S", "4d", 0, 0.2672, 0.8636]], "relaxed_in": "r²SCAN", "before_relaxation": {"source": "a calculated one from the Materials Project", "space_group": "Imm2", "cell": {"a": 7.611, "b": 7.628, "c": 10.747}, "sites": [["Ag", "2a", 0, 0, 0], ["Cu", "2b", 0, 0.5, 0.2453], ["In", "4d", 0, 0.249, 0.6225], ["Sn", "4c", 0.2499, 0, 0.3733], ["S", "4c", 0.2446, 0, 0.617], ["S", "4c", 0.2657, 0, 0.1346], ["S", "4d", 0, 0.2432, 0.3733], ["S", "4d", 0, 0.2681, 0.8677]]}}, "values": {"formation_energy_eV_per_atom": -0.569, "energy_above_hull_meV_per_atom": 9, "cohesive_energy_eV_per_atom": 3.55, "band_gap_eV": 0.76, "gap_is_direct": false, "least_direct_gap_eV": 0.86, "density_g_per_cm3": 4.88, "volume_Å3_per_atom": 21.74, "magnetic_order": "none", "formation_energy_with_spin_orbit_eV_per_atom": -0.566, "band_gap_with_spin_orbit_eV": 0.75, "least_direct_gap_with_spin_orbit_eV": 0.84, "dimensions_of_bonding": 3, "is_polar": true, "nearest_neighbours_Å": {"Cu–S": 2.34, "Ag–S": 2.45, "Sn–S": 2.54, "In–S": 2.59}, "neighbours": {"Ag": "4 S (2 at 2.45 and 2 at 2.49 Å) [AgS₄ tetrahedron]", "Cu": "4 S (2 at 2.34 and 2 at 2.41 Å) [CuS₄ tetrahedron]", "In": "6 S (2 at 2.59, 3 at 2.63 and 1 at 2.67 Å) [InS₆ octahedron, angles 85 to 94°]", "Sn": "6 S (1 at 2.54, 3 at 2.58 and 2 at 2.63 Å) [SnS₆ octahedron, angles 86 to 93°]", "S1": "1 Cu at 2.34 Å, 1 Sn at 2.58 Å and 2 In at 2.63 Å", "S2": "1 Ag at 2.45 Å, 1 Sn at 2.54 Å and 2 In at 2.59 Å", "S3": "1 Cu at 2.41 Å, 2 Sn at 2.63 Å and 1 In at 2.67 Å", "S4": "1 Ag at 2.49 Å, 2 Sn at 2.58 Å and 1 In at 2.63 Å"}, "shortest_distances_of_other_pairs_Å": {"In–In": 3.76, "In–Sn": 3.76, "Sn–Sn": 3.78}, "lowest_mixture_of_other_formulas": [{"formula": "AgInSnS4", "space_group": "Imma", "share_of_atoms": 0.5, "formation_energy_eV_per_atom": -0.561, "structure_is_from": "the Materials Project"}, {"formula": "CuInSnS4", "space_group": "Imma", "share_of_atoms": 0.5, "formation_energy_eV_per_atom": -0.593, "structure_is_from": "the Materials Project"}], "energy_above_that_mixture_meV_per_atom": 9}, "notes_on_the_results": {"notes": ["Through its 4 S, Ag shares corners with 6 In and 6 Sn. Through its 4 S, Cu shares corners with 6 In and 6 Sn. Through its 6 S, In shares edges with 2 In and 4 Sn, and corners with 3 Ag and 3 Cu. Through its 6 S, Sn shares edges with 4 In and 2 Sn, and corners with 3 Ag and 3 Cu.", "The formation energy is relative to fcc Ag, fcc Cu, tetragonal In, grey Sn and orthorhombic S₈.", "No moments survive from a start with parallel spins.", "The band gap is indirect, from a point near k = (0, 0.46, 0.02) to Γ. The least direct gap lies at Γ. Here k is in the reciprocal axes of the conventional cell."]}, "run_times": {"relaxation_and_ground_state": ["r²SCAN single point, 4 runs (14 atoms): from 22 s (48 k-points) to 51 s (128 k-points) on 4 vCPUs (AMD EPYC), summing to 2.1 min.", "r²SCAN relaxation (14 atoms, 72 k-points, 5 steps): 21 s on 16 vCPUs (AMD EPYC).", "r²SCAN single point with band energies, 2 runs (14 atoms, 72 k-points): 11 s (bands at 41 k-points) and 21 s (bands at 93 k-points) on 16 vCPUs (AMD EPYC).", "r²SCAN single point with band energies (14 atoms, 72 k-points, bands at 30 k-points): 33 s on 4 vCPUs (AMD EPYC).", "r²SCAN+SOC single point with band energies (14 atoms, 48 k-points, bands at 12 k-points): 26 s on 16 vCPUs (AMD EPYC).", "Together these used 32 vCPU-minutes."]}}